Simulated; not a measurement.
{"series": "Na through sheets with a six-atom hole (one ring) whose 6 rim atoms each carry one H", "what_changes": "the sheet", "about": "These values are gathered from the members' own records, and the series may have further members that aren't given here. A pair of members is compared in the methods that have both. The methods disagree on it if two put it in opposite orders, each by more than any stated margin, and it's otherwise too close to tell if one is within that margin. Signs are counted likewise. A percentage is null where the mean size is within the margin. Agreement between methods doesn't show that they're right.", "quantities": [{"quantity": "the barrier for one neutral atom to pass through, from where it lands on the upper face (0 where it falls into the opening; a low one can hide a deep trap, as it leaves out the energy to get away), in eV", "methods_and_checks": ["Plane-wave PAW DFT in our DFT code, on a neutral, free-standing sheet. r²SCAN+rVV10 (in TaS₂ and NbS₂, rev-vdW-DF2) relaxed the minima and paths, which the learned potential PET-MAD-S 1.6 proposed, and the other functionals are single points at its structures. The barriers are unchecked, as we found no measured one for a metal's passage through a known opening. Against related measurements, mostly on supported sheets or bulk crystals, r²SCAN+rVV10 missed two of our marks. Taking a top under the free atom's energy plus 0.3 eV as passable, it gave 4 of 5 reported outcomes (3 of them inferred with DFT's help), but not the only one that was blocked, Au at bilayer silica. For K on graphene it gave a binding 46% (0.46 eV) stronger, and a height just over 7% lower, than those on graphite, against marks of 25% and 7%. It met our marks on 6 bond lengths in graphene's holes (1.2% off on average; 4 are EXAFS fits of N-doped carbon powders) and on adatoms' sites and magnetism (5 of 6 right, but not Co's site). The search can miss a lower path or minimum. A second one, with other random starts and twice the effort, moved 5 of 58 random cases' barriers by over 0.1 eV: one down by 0.4 eV (53%), and four up by 8 to 14%. Another learned potential led DFT to a barrier over 0.1 eV lower in 2 of 27 (by 4 to 5%), and to such a deeper minimum in 1 of 28 (by 7% of its binding). Cells about twice as large moved 10 barriers by 0.05 eV on average (1.5% of their mean, but 45% of the smallest), and their binding energies by up to 7%, though the cases that depend most on the k-mesh weren't among them. In 4 cases VASP, on the same structures, differed by up to 0.02 eV in the barrier (at most 8%) and up to 0.13 eV in the binding energy (29% of that one)."], "members": [{"member": "graphene", "r²SCAN+rVV10": 1.06, "HSE06+rVV10": 1.21, "rev-vdW-DF2": 1.0, "RPBE": 0.91}, {"member": "monolayer h-BN", "r²SCAN+rVV10": 1.12, "HSE06+rVV10": 1.33, "rev-vdW-DF2": 1.17, "RPBE": 1.11}], "agreement": {"margin": 0.1, "all methods": {"on_each_member's_sign": {"agree": 2, "disagree": 0}, "on_each_pair's_order": {"agree": 0, "disagree": 0, "too_close_to_tell": 1}}, "HSE06+rVV10 against r²SCAN+rVV10": {"on_each_member's_sign": {"agree": 2, "disagree": 0}, "on_each_pair's_order": {"agree": 0, "disagree": 0, "too_close_to_tell": 1}, "mean_difference": 0.18, "mean_absolute_difference_as_percent_of_the_mean_size": 16.5, "mean_absolute_difference_in_changes_between_members_as_percent_of_their_mean_size": null}, "rev-vdW-DF2 against r²SCAN+rVV10": {"on_each_member's_sign": {"agree": 2, "disagree": 0}, "on_each_pair's_order": {"agree": 0, "disagree": 0, "too_close_to_tell": 1}, "mean_difference": -0.005, "mean_absolute_difference_as_percent_of_the_mean_size": 5.0, "mean_absolute_difference_in_changes_between_members_as_percent_of_their_mean_size": null}, "RPBE against r²SCAN+rVV10": {"on_each_member's_sign": {"agree": 2, "disagree": 0}, "on_each_pair's_order": {"agree": 0, "disagree": 0, "too_close_to_tell": 1}, "mean_difference": -0.08, "mean_absolute_difference_as_percent_of_the_mean_size": 7.3, "mean_absolute_difference_in_changes_between_members_as_percent_of_their_mean_size": null}}}, {"quantity": "the atom's binding energy in the deepest minimum that was found at the opening with the sheet's atoms in their places, from the free atom (positive where it binds), in eV", "methods_and_checks": ["Plane-wave PAW DFT in our DFT code, on a neutral, free-standing sheet. r²SCAN+rVV10 (in TaS₂ and NbS₂, rev-vdW-DF2) relaxed the minima and paths, which the learned potential PET-MAD-S 1.6 proposed, and the other functionals are single points at its structures. The barriers are unchecked, as we found no measured one for a metal's passage through a known opening. Against related measurements, mostly on supported sheets or bulk crystals, r²SCAN+rVV10 missed two of our marks. Taking a top under the free atom's energy plus 0.3 eV as passable, it gave 4 of 5 reported outcomes (3 of them inferred with DFT's help), but not the only one that was blocked, Au at bilayer silica. For K on graphene it gave a binding 46% (0.46 eV) stronger, and a height just over 7% lower, than those on graphite, against marks of 25% and 7%. It met our marks on 6 bond lengths in graphene's holes (1.2% off on average; 4 are EXAFS fits of N-doped carbon powders) and on adatoms' sites and magnetism (5 of 6 right, but not Co's site). The search can miss a lower path or minimum. A second one, with other random starts and twice the effort, moved 5 of 58 random cases' barriers by over 0.1 eV: one down by 0.4 eV (53%), and four up by 8 to 14%. Another learned potential led DFT to a barrier over 0.1 eV lower in 2 of 27 (by 4 to 5%), and to such a deeper minimum in 1 of 28 (by 7% of its binding). Cells about twice as large moved 10 barriers by 0.05 eV on average (1.5% of their mean, but 45% of the smallest), and their binding energies by up to 7%, though the cases that depend most on the k-mesh weren't among them. In 4 cases VASP, on the same structures, differed by up to 0.02 eV in the barrier (at most 8%) and up to 0.13 eV in the binding energy (29% of that one)."], "members": [{"member": "graphene", "r²SCAN+rVV10": 0.78, "HSE06+rVV10": 0.62, "rev-vdW-DF2": 0.63, "RPBE": 0.38}, {"member": "monolayer h-BN", "r²SCAN+rVV10": 0.17, "HSE06+rVV10": 0.15, "rev-vdW-DF2": 0.16, "RPBE": -0.01}], "agreement": {"margin": 0.1, "all methods": {"on_each_member's_sign": {"agree": 1, "disagree": 0, "too_close_to_tell": 1}, "on_each_pair's_order": {"agree": 1, "disagree": 0}}, "HSE06+rVV10 against r²SCAN+rVV10": {"on_each_member's_sign": {"agree": 2, "disagree": 0}, "on_each_pair's_order": {"agree": 1, "disagree": 0}, "mean_difference": -0.09, "mean_absolute_difference_as_percent_of_the_mean_size": 18.9, "mean_absolute_difference_in_changes_between_members_as_percent_of_their_mean_size": 23.0}, "rev-vdW-DF2 against r²SCAN+rVV10": {"on_each_member's_sign": {"agree": 2, "disagree": 0}, "on_each_pair's_order": {"agree": 1, "disagree": 0}, "mean_difference": -0.08, "mean_absolute_difference_as_percent_of_the_mean_size": 16.8, "mean_absolute_difference_in_changes_between_members_as_percent_of_their_mean_size": 23.0}, "RPBE against r²SCAN+rVV10": {"on_each_member's_sign": {"agree": 1, "disagree": 0, "too_close_to_tell": 1}, "on_each_pair's_order": {"agree": 1, "disagree": 0}, "mean_difference": -0.29, "mean_absolute_difference_as_percent_of_the_mean_size": 61.1, "mean_absolute_difference_in_changes_between_members_as_percent_of_their_mean_size": 36.1}}}]}